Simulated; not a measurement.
{"formula": "Zr2CrIr2CuAl2", "space_group": "P-4m2", "property": "plasma frequency and Fermi velocity", "method": {"name": "r²SCAN", "program": "The DFT code and BoltzTraP2 26.3.1", "known_error": "In our tests on 28 metals, its plasma frequencies missed the measured ones by 13% in the median and were mostly too high, most of all in the magnets Fe and FeSn, at 1.7 and 2.6 times the measured."}, "notes": ["BoltzTraP2 interpolated the bands from 165 irreducible k-points. The sums over the Fermi surface are at 300 K, without spin–orbit coupling. The plasma frequency is Drude's, unscreened. All electrons are taken to have one mean free path λ, which isn't calculated. Correlations that make electrons heavier are left out.", "These are the figures of the magnetic order that is given, and can change much with that order.", "The remaining notes are on the crystal's structure and ground state.", "r²SCAN puts the magnetic metals Cr, Fe and Co too low in energy beside many of their compounds, so one that has been made can seem unstable, most of all where that element is among its competing phases.", "r²SCAN can give a metal moments that are too large, or that the real one lacks, and can choose the wrong order."], "structure": {"cell": {"a": 4.38, "c": 6.564}, "sites": [["Zr", "2g", 0, 0.5, 0.2555], ["Cr", "1a", 0, 0, 0], ["Ir", "1b", 0.5, 0.5, 0], ["Ir", "1d", 0, 0, 0.5], ["Cu", "1c", 0.5, 0.5, 0.5], ["Al", "2g", 0, 0.5, 0.7421]], "relaxed_in": "r²SCAN", "starting_structure": "a calculated one from the Open Quantum Materials Database"}, "values": {"plasma_frequency_eV": 2.74, "rms_fermi_velocity_1e5_m_per_s": 4.54, "resistivity_times_mean_free_path_1e-16_ohm_m2": 30.7, "lowest_plasma_frequency_eV": 2.09, "highest_plasma_frequency_eV": 3.72, "resistivity_times_mean_free_path_along_best_axis_1e-16_ohm_m2": 17.8, "resistivity_times_mean_free_path_along_worst_axis_1e-16_ohm_m2": 48.2, "spin_polarisation_of_current_percent": 100}, "ground_state": {"method": "r²SCAN", "program": "dft", "energy_above_hull_meV_per_atom": 72, "magnetic_order": "ferromagnetic"}, "notes_on_the_results": {"notes": ["The plasma frequency is 2.09 eV in the ab plane and 3.72 along c, with a root mean square of 2.74.", "The resistivity times λ is 48.2 × 10⁻¹⁶ Ω m² in the ab plane and 17.8 along c, with a harmonic mean of 30.7.", "The mean plasma frequency is 2.74 eV for the majority spin and 0.03 eV for the minority spin, which add in squares. In these sums the two spins have 0.22 and 0.00 states per eV and atom. With one relaxation time, the current's spin polarisation is 100%, in favour of the majority spin."]}, "run_times": {"this_property": ["r²SCAN single point with band energies, 3 runs (8 atoms, 640 k-points, spin-polarised): from 9 s (bands at 72 k-points) to 31 s (bands at 320 k-points) on 16 vCPUs, summing to 58 s.", "BoltzTraP2, band interpolation and Boltzmann transport, 2 runs (8 atoms, 8 bands): 4 s (72 irreducible k-points) and 4 s (165 irreducible k-points) on 4 vCPUs (AMD EPYC).", "Together these used 16 vCPU-minutes."]}}